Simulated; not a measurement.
{"formula": "Ba2MgAs2", "space_group": "Cmc2_1", "property": "point defect", "of": {"defect": "Se on As's site", "site": ["As", "4a", 0, 0.4437, 0.8031]}, "method": {"name": "HSE06 supercell at one k-point, with the atoms held where r²SCAN+rVV10 left them after a search in PBEsol, and corrected for its size", "program": "VASP 6.6.1, with our DFT code for the band gap and the permittivities, and pydefect 0.10.1 for the correction"}, "notes": ["Charges from +1 to −1 were calculated, in a supercell of 50 atoms whose images lie 12.1 Å apart. There, at one mean-value k-point, away from Γ, VASP relaxed eleven defect structures with PBEsol, and then, with r²SCAN+rVV10, the best at each charge that the defect held. A relaxation stops, often at its first step in the second functional, once it is predicted to gain under 4 meV more in the first or 8 meV in the second, and that gain is counted. One that runs out of steps may have up to 50 meV left. The size correction (after Kumagai and Oba) uses a static permittivity of 15.2 to 15.7 by axis. Of two sites it is on the one that is lowest at a charge of +1, by 0.11 eV in PBEsol. Its other charges were started only there, and on another site its levels may differ.", "Only the nearest neighbours are listed, so longer bonds may be left out.", "A shallow level's depth isn't the hybrid's own, since the model takes its mass and permittivity from the study in r²SCAN.", "The remaining notes are on the crystal's structure and ground state.", "The gap in r²SCAN+rVV10 is typically 20 to 30% too narrow, by our tests."], "caution": "Some of these results are doubtful; see the notes after them.", "values": {"host_band_gap_eV": 1.46, "stable_charges": [1, 0], "transition_levels": [{"charges": "+1/0", "above_valence_band_eV": 1.44, "below_conduction_band_eV": 0.02, "kind": "shallow donor"}]}, "structure": {"cell": {"a": 4.58, "b": 17.3, "c": 8.138}, "sites": [["Ba", "4a", 0, 0.0422, 0], ["Ba", "4a", 0, 0.2037, 0.3275], ["Mg", "4a", 0, 0.4072, 0.1411], ["As", "4a", 0, 0.168, 0.7135], ["As", "4a", 0, 0.4437, 0.8031]], "relaxed_in": "r²SCAN+rVV10", "starting_structure": "a calculated one from the Open Quantum Materials Database"}, "ground_state": {"method": "r²SCAN+rVV10", "program": "our DFT code", "energy_above_hull_meV_per_atom": 0, "magnetic_order": "none"}, "notes_on_the_results": {"notes": ["VASP then ran HSE06 on two of the defect's structures and on the perfect cell, with the atoms held. Those are the states that were stable in r²SCAN or might become so, and the hybrid hasn't tested any other charge. The valence-band top is the perfect cell's highest level, moved by r²SCAN's step from its k-point to the true top, and the gap of 1.5 eV is HSE06's by our DFT code.", "As the Fermi level rises through the gap, the defect's charge goes from +1 to 0. (+1/0) is shallow: no deeper state of its electron was found, and a hydrogen-like model with a calculated band mass of 0.42 free-electron masses binds it by roughly 0.024 eV. No negative state was found to be stable in the gap.", "Counting from the valence-band top, the study from r²SCAN+rVV10's energies, in the same gap, has (+1/0) shallow, about 0.024 eV from the conduction-band bottom by a hydrogen-like model.", "At a charge of +1, it has 2 Mg at 2.94 to 3.03 Å and 6 Ba at 3.28 to 3.51 Å, where As had 2 Mg at 2.82 to 2.90 Å and 6 Ba at 3.27 to 3.43 Å.", "In HSE06 some of the charge is in a band at a charge of 0, so that state is left out.", "At a charge of −1 the extra electrons spread widely from each of the search's usual starting structures that settled in PBEsol, whose conduction band lies too low. So four distorted starting structures were relaxed again at a k-point where that band lies 0.14 eV higher. None gave a settled structure with those electrons localised in the gap. A DX centre isn't ruled out.", "These further numbers aren't settled. A state at a charge of 0 isn't counted, since some of the charge is in a band. If it is counted, then by HSE06's own states, at +1 and 0, (+1/0) lies 0.15 eV inside the conduction band. The energy of so spread an electron depends on the cell. At its one k-point, the perfect crystal's lowest empty level lies 0.38 eV above the conduction-band bottom, and the electron gains up to 0.08 eV by exchange with itself.", "Another form of this crystal is 2 meV per atom lower, so this one may be unstable to a distortion that this supercell can't hold."], "on_the_method": {"known_error": "Twenty donors' levels were 0.13 eV from measured ones on average, but the eight deeper than 0.1 eV were 0.3 off and the worst 1.2."}}, "run_times": {"this_property": ["Our DFT code, r²SCAN single point, 2 runs (10 atoms): 12 s (36 k-points) and 25 s (144 k-points) on 4 vCPUs (AMD EPYC).", "Our DFT code, r²SCAN single point with band energies, 2 runs (10 atoms, 36 k-points): 18 s (bands at 17 k-points) and 36 s (bands at 62 k-points) on 4 vCPUs (AMD EPYC).", "Our DFT code, HSE06 single point with band energies (10 atoms, 48 k-points, bands at 2 k-points): 2.8 min on 16 vCPUs (AMD EPYC).", "Our DFT code, r²SCAN single point with band energies (10 atoms, 80 k-points, bands at 4 k-points): 18 s on 4 vCPUs (AMD EPYC).", "Our DFT code, r²SCAN DFPT Γ-point phonons, permittivity and Born charges with their ground state (10 atoms, 80 k-points, further k-points of its own for the field's response): 79 s on 16 vCPUs (AMD EPYC).", "pydefect, finite-size charge corrections, 11 runs: 2 s each on 4 vCPUs, summing to 22 s.", "Its runs, timed or not, include those on the perfect crystal, and the semilocal search for the defect's structures."]}}